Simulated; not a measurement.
{"material": "amorphous SiO₂/largely crystalline HfO₂ with an oxide layer of 50% Ba and 50% Th", "family": "dipole layers between amorphous silica and largely crystalline hafnia", "design": {"dopant": "Ba", "codopant": "Th", "share": 50}, "added_cations_1e14_per_cm2": {"Ba": 3.63, "Th": 3.63}, "method": "Learned potentials made this structure. NEP89 quenched the two films, and PET-MAD relaxed them, and then, with every mass set to 25 u, melted the middle of the stack at 5000 K, held it at 3200 K for 4.5 ps, cooled it to 1400 K in 9 ps and then to 100 K, and relaxed it. r²SCAN at 500 eV (PAW, Γ point, dipole correction) then relaxed it for up to 12 steps, towards 0.12 eV/Å. Atoms tagged 0 stayed where the potentials put them, and those tagged 2 moved as one body. The undoped stacks' and crystalline oxides' values were calculated beforehand in the DFT code, with the same PAW files. A threshold shift is the vacuum step of a blank, which is the same stack with a layer of HfO₂, less this stack's.", "check_against_measurements": "This method missed its check: for six elements, differences between mean shifts were 0.32 V off, where 0.25 was allowed and predicting no change gives 0.44. That supports a large change's direction, and not its size. The other quantities are unchecked. No measured shift was compared for Ba. No measured shift was compared for Th.", "limits": "There is no silicon channel, gate metal or fixed charge, and the layer was put at the interface by hand. The potentials have no explicit long-range electrostatics. PET-MAD's energies favour large dipoles more than r²SCAN's do, so it probably exaggerates differences between layers. The slab's free faces can set its gap. The melt's height is fixed by an assumed volume for each oxide, which the added thickness mostly repeats.", "note": "This is one small glass. Its step scatters from glass to glass by 0.6 to 1.2 V, depending on the layer, so only the mean of many is a prediction. A state's shares are as the DFT code divides it among the atoms, and another division would give other shares.", "zero_of_the_shifts": "The blank only adds HfO₂ to HfO₂, which should shift nothing, yet its vacuum step lies 0.26 ± 0.05 V from that of the stack with no layer, for an unknown cause. So the zero of these shifts is unsure by about that much, and those from the blank were mostly more negative than the measured ones.", "threshold_shift_of_all_cells_V": {"mean": -1.018, "standard_error": 0.074, "cells": 128, "mean_from_the_stack_with_no_layer": -0.753}, "r2SCAN": {"vacuum_step_hafnia_less_silica_eV": -1.056, "slab_gap_eV": 3.588, "highest_filled_state_shares": {"Si": 0.04, "O": 0.94, "Hf": 0.0, "Th": 0.0, "Ba": 0.01}, "lowest_empty_state_shares": {"Si": 0.0, "O": 0.41, "Hf": 0.59, "Th": 0.0, "Ba": 0.0}, "threshold_shift_V": -0.211, "largest_force_left_eV_per_angstrom": 0.114, "dopants": {"Ba": {"effective_coordination_number": 4.97, "oxygen_bond_angstrom": 2.704, "share_of_its_oxygens_on_Si": 0.82, "share_of_its_oxygens_on_Hf": 0.29}, "Th": {"effective_coordination_number": 6.08, "oxygen_bond_angstrom": 2.358, "share_of_its_oxygens_on_Si": 0.36, "share_of_its_oxygens_on_Hf": 0.73}}, "Si_O_Si_bridges": 40, "oxygens_on_one_Si": 16, "O_O_bonds": 0}, "structure_from_the_learned_potentials": {"cell_angstrom": [10.5, 10.5, 30.0], "elements": "Si O Si O O O O O O Si O O Si O O O Si O O O Si O O O Si O O O O O Si O Si Si Si Si Si Si O O O O O Si Si O O O Si O O Si O Si Si O O Si O Si O O O O Si O O O O O Si O O O O Hf O O O O Hf O O Hf O Hf Hf O O O O O Hf O Hf O Hf O Hf Hf Hf O Hf O Hf O Hf O Hf O O Hf O O Hf O Hf O O O O O O Hf Hf Hf Hf O O O O Hf O O O O O O O O O Hf O O O Th O O Ba O O Th Th O O Th Ba O Ba O O O O Ba", "tags": "11010110011110111000000011111010111100011100100100101001100110111001000112222112122212121111211211121212221122211211221112111221122222221111221211111111111111111111", "positions_angstrom": [[3.04, 10.037, 17.188], [5.33, 7.852, 12.608], [9.562, 9.841, 6.656], [0.938, 6.156, 11.01], [8.583, 8.67, 6.048], [1.41, 9.682, 17.259], [1.967, 1.545, 12.186], [3.155, 3.699, 8.212], [9.185, 4.072, 5.952], [9.788, 8.052, 13.848], [3.122, 0.185, 10.24], [10.118, 8.077, 12.181], [8.071, 8.167, 9.741], [2.905, 9.26, 7.944], [4.246, 8.343, 10.124], [5.893, 3.398, 10.095], [2.939, 9.197, 9.592], [1.441, 1.63, 7.647], [7.373, 2.01, 6.131], [2.531, 6.176, 7.661], [7.741, 3.559, 6.583], [5.068, 5.57, 7.941], [2.299, 7.861, 5.721], [6.284, 1.317, 8.403], [3.36, 0.763, 11.752], [1.292, 2.867, 9.93], [9.498, 7.367, 9.805], [4.507, 1.94, 11.835], [7.877, 0.443, 12.666], [8.574, 0.166, 7.673], [7.543, 0.22, 11.145], [7.752, 3.458, 8.238], [2.453, 5.625, 11.444], [6.948, 2.492, 9.282], [5.457, 3.247, 11.658], [6.922, 3.36, 14.238], [7.122, 0.737, 7.146], [2.515, 6.272, 6.044], [0.587, 4.054, 7.667], [7.783, 1.66, 10.382], [6.824, 3.188, 12.565], [3.322, 5.583, 10.06], [2.121, 0.061, 5.743], [1.067, 1.28, 6.078], [5.557, 8.428, 11.125], [4.037, 5.784, 5.567], [10.129, 0.573, 5.744], [1.508, 8.573, 10.174], [3.575, 5.255, 8.496], [0.416, 9.106, 7.168], [2.136, 4.145, 12.031], [7.108, 8.424, 6.747], [4.788, 4.621, 12.093], [5.492, 5.781, 6.381], [1.964, 9.177, 6.618], [8.435, 9.649, 10.274], [3.58, 10.116, 12.839], [1.657, 3.068, 8.383], [7.347, 8.009, 8.307], [1.242, 2.874, 11.548], [6.896, 7.533, 10.684], [6.373, 9.893, 6.588], [2.989, 6.587, 12.634], [10.284, 2.919, 12.158], [0.309, 7.644, 10.778], [0.985, 2.749, 5.369], [1.237, 5.369, 5.496], [8.504, 3.418, 14.616], [6.233, 7.219, 6.115], [6.572, 4.59, 6.055], [0.334, 4.105, 6.066], [6.036, 10.005, 11.084], [7.546, 7.352, 16.836], [2.439, 8.264, 22.81], [0.676, 3.331, 24.626], [4.188, 7.151, 23.097], [5.934, 5.744, 22.611], [0.787, 0.375, 20.167], [5.864, 1.79, 18.89], [7.692, 0.524, 24.562], [5.826, 0.49, 20.539], [4.184, 3.335, 24.624], [0.682, 0.522, 24.568], [4.182, 1.9, 23.099], [2.198, 3.385, 19.74], [0.688, 7.148, 23.104], [9.21, 5.326, 20.475], [7.68, 3.334, 24.621], [7.452, 4.285, 20.381], [3.778, 3.772, 17.424], [8.651, 9.042, 14.329], [0.726, 5.434, 19.945], [9.43, 4.484, 24.199], [4.183, 6.814, 21.011], [5.987, 5.603, 20.538], [2.426, 0.487, 22.614], [7.782, 7.904, 18.685], [4.509, 4.323, 20.158], [1.951, 9.479, 20.974], [2.43, 4.483, 24.199], [4.45, 8.254, 19.419], [5.932, 3.015, 22.804], [0.701, 3.654, 18.403], [4.18, 5.775, 24.565], [0.678, 1.897, 23.097], [4.194, 8.583, 24.625], [4.916, 5.979, 13.552], [0.812, 7.798, 21.079], [5.933, 4.485, 24.193], [7.688, 8.584, 24.623], [5.938, 8.267, 22.802], [7.768, 2.571, 19.02], [7.646, 3.938, 17.515], [9.431, 5.744, 22.618], [2.704, 5.267, 20.498], [9.644, 3.436, 19.582], [9.441, 9.736, 24.194], [9.442, 8.265, 22.81], [5.816, 6.715, 18.854], [3.811, 4.974, 14.855], [0.668, 1.975, 17.422], [0.693, 8.58, 24.631], [6.556, 5.005, 14.437], [10.49, 0.282, 18.374], [3.961, 2.544, 19.024], [7.683, 1.9, 23.093], [5.941, 9.733, 24.194], [7.72, 6.877, 20.878], [0.675, 8.714, 14.397], [5.935, 0.491, 22.611], [7.679, 5.776, 24.571], [7.688, 7.15, 23.098], [4.185, 0.524, 24.567], [2.429, 3.012, 22.814], [9.436, 0.49, 22.607], [2.424, 5.739, 22.615], [2.946, 6.255, 18.78], [8.676, 1.04, 18.21], [4.261, 1.736, 20.967], [2.258, 7.127, 16.298], [0.682, 5.772, 24.576], [2.439, 9.733, 24.199], [7.494, 1.579, 20.928], [9.43, 3.018, 22.805], [5.978, 2.258, 14.886], [0.894, 7.306, 18.165], [9.562, 8.886, 18.462], [4.728, 7.422, 15.049], [3.477, 2.46, 15.229], [2.414, 8.656, 19.278], [9.057, 6.29, 18.734], [8.578, 5.389, 16.228], [4.139, 5.979, 16.798], [9.51, 6.492, 14.25], [6.34, 9.262, 19.472], [2.802, 8.456, 14.299], [8.942, 4.988, 12.142], [0.296, 5.096, 17.085], [9.82, 1.065, 13.996], [3.326, 10.295, 15.592], [3.326, 0.892, 18.04], [4.176, 8.878, 17.52], [4.109, 9.611, 20.849], [6.33, 9.788, 14.527]]}, "structure_after_r2SCAN": {"cell_angstrom": [10.5, 10.5, 30.0], "elements": "Si O Si O O O O O O Si O O Si O O O Si O O O Si O O O Si O O O O O Si O Si Si Si Si Si Si O O O O O Si Si O O O Si O O Si O Si Si O O Si O Si O O O O Si O O O O O Si O O O O Hf O O O O Hf O O Hf O Hf Hf O O O O O Hf O Hf O Hf O Hf Hf Hf O Hf O Hf O Hf O Hf O O Hf O O Hf O Hf O O O O O O Hf Hf Hf Hf O O O O Hf O O O O O O O O O Hf O O O Th O O Ba O O Th Th O O Th Ba O Ba O O O O Ba", "tags": "11010110011110111000000011111010111100011100100100101001100110111001000112222112122212121111211211121212221122211211221112111221122222221111221211111111111111111111", "positions_angstrom": [[3.058, 10.28, 17.061], [5.384, 7.899, 12.53], [9.562, 9.841, 6.656], [0.954, 6.163, 10.929], [8.583, 8.67, 6.048], [1.43, 9.921, 17.162], [2.033, 1.579, 12.165], [3.155, 3.699, 8.212], [9.185, 4.072, 5.952], [9.771, 8.159, 13.751], [3.181, 0.233, 10.199], [10.115, 8.053, 12.094], [8.137, 8.212, 9.708], [2.905, 9.26, 7.944], [4.326, 8.386, 10.06], [5.892, 3.41, 10.077], [2.998, 9.232, 9.583], [1.441, 1.63, 7.647], [7.373, 2.01, 6.131], [2.531, 6.176, 7.661], [7.741, 3.559, 6.583], [5.068, 5.57, 7.941], [2.299, 7.861, 5.721], [6.284, 1.317, 8.403], [3.42, 0.8, 11.718], [1.294, 2.882, 9.93], [9.578, 7.436, 9.682], [4.576, 1.963, 11.836], [7.913, 0.562, 12.627], [8.574, 0.166, 7.673], [7.616, 0.268, 11.115], [7.752, 3.458, 8.238], [2.459, 5.657, 11.416], [6.946, 2.5, 9.276], [5.494, 3.296, 11.651], [6.944, 3.501, 14.199], [7.122, 0.737, 7.146], [2.515, 6.272, 6.044], [0.587, 4.054, 7.667], [7.842, 1.698, 10.333], [6.881, 3.287, 12.529], [3.352, 5.599, 10.052], [2.121, 0.061, 5.743], [1.067, 1.28, 6.078], [5.635, 8.474, 11.062], [4.037, 5.784, 5.567], [10.129, 0.573, 5.744], [1.584, 8.605, 10.192], [3.575, 5.255, 8.496], [0.416, 9.106, 7.168], [2.15, 4.185, 12.025], [7.108, 8.424, 6.747], [4.795, 4.653, 12.089], [5.492, 5.781, 6.381], [1.964, 9.177, 6.618], [8.509, 9.691, 10.249], [3.654, 10.126, 12.764], [1.657, 3.068, 8.383], [7.347, 8.009, 8.307], [1.271, 2.896, 11.552], [6.987, 7.574, 10.671], [6.373, 9.893, 6.588], [2.984, 6.658, 12.572], [10.328, 2.941, 12.192], [0.353, 7.665, 10.707], [0.985, 2.749, 5.369], [1.237, 5.369, 5.496], [8.52, 3.573, 14.602], [6.233, 7.219, 6.115], [6.572, 4.59, 6.055], [0.334, 4.105, 6.066], [6.113, 10.047, 11.024], [7.529, 7.533, 16.731], [2.474, 8.528, 22.691], [0.711, 3.595, 24.506], [4.222, 7.415, 22.978], [5.968, 6.008, 22.492], [0.821, 0.625, 20.034], [5.884, 2.018, 18.78], [7.727, 0.788, 24.443], [5.868, 0.741, 20.424], [4.218, 3.599, 24.504], [0.717, 0.786, 24.449], [4.216, 2.164, 22.98], [2.23, 3.619, 19.66], [0.722, 7.412, 22.984], [9.25, 5.592, 20.356], [7.714, 3.598, 24.502], [7.495, 4.546, 20.299], [3.715, 4.003, 17.336], [8.54, 9.051, 14.17], [0.771, 5.682, 19.857], [9.465, 4.748, 24.079], [4.223, 7.071, 20.894], [6.024, 5.86, 20.425], [2.461, 0.751, 22.494], [7.807, 8.152, 18.55], [4.56, 4.575, 20.013], [1.993, 9.747, 20.859], [2.464, 4.747, 24.079], [4.495, 8.528, 19.306], [5.966, 3.279, 22.684], [0.766, 3.903, 18.292], [4.215, 6.039, 24.446], [0.712, 2.161, 22.977], [4.229, 8.847, 24.506], [4.929, 6.09, 13.477], [0.832, 8.086, 20.959], [5.968, 4.749, 24.073], [7.722, 8.848, 24.504], [5.973, 8.531, 22.683], [7.774, 2.843, 18.929], [7.504, 4.223, 17.451], [9.466, 6.008, 22.498], [2.747, 5.506, 20.392], [9.663, 3.725, 19.412], [9.476, 10.0, 24.075], [9.476, 8.529, 22.691], [5.835, 6.97, 18.743], [3.834, 5.13, 14.812], [0.699, 2.233, 17.293], [0.727, 8.844, 24.512], [6.583, 5.151, 14.36], [10.507, 0.546, 18.257], [3.987, 2.776, 18.921], [7.718, 2.164, 22.973], [5.975, 9.997, 24.074], [7.745, 7.142, 20.762], [0.601, 8.972, 14.254], [5.97, 0.755, 22.492], [7.714, 6.04, 24.451], [7.722, 7.414, 22.978], [4.219, 0.788, 24.448], [2.464, 3.276, 22.694], [9.471, 0.754, 22.488], [2.459, 6.003, 22.496], [2.973, 6.5, 18.679], [8.715, 1.345, 18.094], [4.291, 1.988, 20.853], [2.293, 7.345, 16.221], [0.716, 6.036, 24.456], [2.474, 9.997, 24.08], [7.528, 1.84, 20.814], [9.465, 3.282, 22.686], [5.974, 2.423, 14.841], [0.926, 7.571, 18.08], [9.578, 9.155, 18.281], [4.717, 7.569, 14.958], [3.444, 2.643, 15.119], [2.463, 8.92, 19.174], [9.102, 6.568, 18.629], [8.58, 5.576, 16.147], [4.208, 6.159, 16.736], [9.614, 6.6, 14.232], [6.385, 9.521, 19.346], [2.749, 8.56, 14.262], [9.009, 5.053, 12.149], [0.301, 5.357, 17.018], [9.83, 1.113, 14.029], [3.285, 10.486, 15.453], [3.352, 1.145, 17.89], [4.207, 9.142, 17.404], [4.16, 9.869, 20.746], [6.238, 9.934, 14.404]]}, "run_times": ["melt and quench of 2 cells with the learned potential PET-MAD, 64 runs (164 atoms): 2,105 to 6,146 s each on 4 vCPUs (AMD EPYC, Intel Xeon).", "r²SCAN relaxation, 128 runs (164 atoms): 163 to 2,644 s each on 16 vCPUs (AMD EPYC, Intel Xeon).", "HSE06 single point, 4 runs (164 atoms): 470 to 730 s each on 16 vCPUs (AMD EPYC, Intel Xeon)."]}